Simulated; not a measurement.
{"formula": "Sc2MnZn3", "space_group": "P6_3/mmc", "property": "magnetic moments under pressure", "method": {"name": "r²SCAN, from cells of slightly less and more volume with the shape and atoms relaxed, at 0 K", "program": "dft", "known_error": "In our tests of r²SCAN on three strongly magnetic metals, the net moment's fall with pressure was within 12% of the measured one in two of them, but three times too small in YFe₂, and in 29 crystals whose d ln m/d ln V was 1 or more, another meta-GGA found no magnetic order in half, and typically differed by a factor of two in the rest."}, "notes": ["The remaining notes are on the crystal's structure and ground state.", "r²SCAN can give a metal moments that are too large, or that the real one lacks, and can choose the wrong order."], "structure": {"cell": {"a": 5.237, "c": 8.502}, "sites": [["Sc", "4f", "1/3", "2/3", 0.0617], ["Mn", "2a", 0, 0, 0], ["Zn", "6h", 0.8307, 0.6614, 0.25]], "relaxed_in": "r²SCAN", "starting_structure": "a calculated one from the Alexandria database"}, "values": {"log_moment_slope_with_log_volume": 0.65, "hydrostatic_bulk_modulus_GPa": 86.1}, "ground_state": {"method": "r²SCAN", "program": "dft", "energy_above_hull_meV_per_atom": 6, "magnetic_order": "ferromagnetic"}, "notes_on_the_results": {"notes": ["With 2% less and more volume (steps of 0.02 in ln V), and the shape and atoms relaxed, in the same magnetic order, the pressure changes by +1.79 and −1.65 GPa, which is a bulk modulus of 86.1 GPa. Each 1% of volume changes a by 0.34% and c by 0.31%.", "The integral of the spin density's size, which is 0.87 μB per atom, changes by −1.31% when squeezed and by +1.29% when stretched, so d ln m/d ln V is 0.65. The net moment changes by −0.039 and +0.034 μB per formula unit."]}, "run_times": {"this_property": ["r²SCAN relaxation in a fixed cell, 5 runs (12 atoms, 600 k-points, spin-polarised): from 14 s (2 steps) to 49 s (3 steps) on 16 vCPUs, summing to 2.2 min."]}}